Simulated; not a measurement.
{"formula": "LaNbSi", "space_group": "P4/nmm", "property": "magnetic ground state among collinear orders", "method": {"name": "r²SCAN", "program": "dft", "known_error": "On metals with no moment on V to Ni or in an f shell in our tests, it told rightly whether a magnet has a net moment or is an antiferromagnet in 4 of 7, gave moments to 7 of 18 that have no magnetic order, and made weak magnets' moments several times too large. Its competing phases and elements may have used any of our builds. Put on one zero, their energies agreed within 0.13 meV per atom in nine of ten, but about one magnetic run in fifty ended in another state."}, "notes": ["The moments are spins alone, and a site's is that within a sphere whose radius is about 0.4 of its atom's shortest bond."], "caution": "Some of these results are doubtful; see the notes after them.", "structure": {"origin_choice": 2, "cell": {"a": 4.078, "c": 8.441}, "sites": [["La", "2c", 0.25, 0.25, 0.3502], ["Nb", "2a", 0.75, 0.25, 0], ["Si", "2c", 0.25, 0.25, 0.7894]], "relaxed_in": "r²SCAN", "starting_structure": "a calculated one from the Alexandria database"}, "values": {"magnetic_order": "antiferromagnetic", "kind_of_order_is_decided_in_this_method": true, "net_moment_μB_per_formula_unit": 0.0, "site_moments_μB": {"La": [0.11, -0.11], "Nb": [0.01, -0.01], "Si": [0.01, -0.01]}, "list_of_orders": [{"order": "the ground state's order (spins opposed in half of the La–La pairs at 3.84 Å and half at 6.59 Å)", "energy_meV_per_magnetic_atom": -6.3}, {"order": "an opposed order", "energy_meV_per_magnetic_atom": -5.9}, {"order": "parallel spins", "energy_meV_per_magnetic_atom": 0}, {"order": "spins opposed in none of the La–La pairs at 3.84 Å and all at 6.59 Å", "energy_meV_per_magnetic_atom": 13.8}]}, "ground_state": {"method": "r²SCAN", "program": "dft", "energy_above_hull_meV_per_atom": 25}, "notes_on_the_results": {"notes": ["By their coarse meshes of k-points, the list's energies can be several meV off.", "Spins are opposed in half of the La–La pairs at 3.84 Å and in half at 4.08 Å. Each spin is spread over several atoms or lies between them. The spin density's absolute value adds up to 0.59 μB per formula unit, and the moments within atomic spheres, without their signs, to 0.13. The state that counts as parallel spins has a net moment of 0.59 μB per formula unit. DFT often gives a metal weak moments that the real one lacks, so this one's may not be real.", "This is the lowest state found from 12 collinear starts. The list's distances and energies, per La, are from rougher runs with fewer k-points, on the structure relaxed from parallel spins. With the two compared states relaxed and with the full k-points, this state lies 7.8 meV per La below parallel spins. The list leaves out the starts that lost their opposed spins, or that were compared only on other k-points.", "In its magnetic order, a distortion strains the crystal by up to 0.6% and shifts atoms by up to 0.02 Å, which is averaged out in the structure that is given."]}}